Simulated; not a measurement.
{"formula": "CrSnSbO6", "space_group": "P-31c", "property": "electric field gradients and quadrupole couplings", "method": {"name": "r²SCAN+U (U = 1 eV on Cr)", "program": "dft", "known_error": "In our tests on 74 crystals, none a known magnet or with a U, 83 quadrupole couplings lay typically 10% from the measured ones, but small ones can be far off, and in four salts with nearly degenerate d orbitals Fe's Mössbauer splittings were mostly 1.6 to 3 times too large."}, "notes": ["The gradients are for atoms at rest. Vzz is the tensor's principal value of largest size. A coupling is the size of eQVzz/h, for the isotope's tabulated quadrupole moment Q (Stone, IAEA, INDC(NDS)-0833, 2021).", "Spin–orbit coupling is left out, which can move the gradients at and beside Sn and Sb. In our tests it moved some heavy elements' by next to nothing, and Bi's in Bi₂Se₃ by over half.", "The gradients are those of the magnetic state, whose order, uneven filling of the orbitals or slight distortion can give a site a gradient or an asymmetry that the structure's symmetry forbids. Where it makes a site's atoms differ, the largest is given. An NQR line leaves out the hyperfine field of that order, which would split it.", "The remaining notes are on the crystal's structure and ground state.", "In our tests on oxides, the gap in r²SCAN with a U missed measured ones by 0.5 eV on average, and was about as often too wide as too narrow.", "r²SCAN+U can choose the wrong magnetic order, or give one to a crystal that really has none."], "structure": {"cell": {"a": 5.083, "c": 8.888}, "sites": [["Cr", "2c", "1/3", "2/3", 0.25], ["Sn", "2b", 0, 0, 0], ["Sb", "2d", "2/3", "1/3", 0.25], ["O", "12i", 0, 0.3425, 0.6302]], "relaxed_in": "r²SCAN+U (U = 1 eV on Cr)", "starting_structure": "a calculated one from the Alexandria database"}, "values": {"sites": {"Cr": {"Vzz_1e21_V_per_m2": 0.38, "asymmetry": 0.01, "isotope": "53Cr", "quadrupole_coupling_size_MHz": 1.36, "highest_NQR_line_MHz": 0.682}, "Sn": {"Vzz_1e21_V_per_m2": -0.7, "asymmetry": 0.0}, "Sb": {"Vzz_1e21_V_per_m2": 3.61, "asymmetry": 0.0, "Vzz_axis": "along c", "isotope": "121Sb", "quadrupole_coupling_size_MHz": 47.4, "highest_NQR_line_MHz": 14.2}, "O": {"Vzz_1e21_V_per_m2": -11.0, "asymmetry": 0.7, "isotope": "17O", "quadrupole_coupling_size_MHz": 6.79, "highest_NQR_line_MHz": 1.89}}}, "ground_state": {"method": "r²SCAN+U", "program": "dft", "energy_above_hull_meV_per_atom": 56, "magnetic_order": "antiferromagnetic"}, "notes_on_the_results": {"notes": ["By Löwdin's projections, Sb's p orbital along the axis of Vzz holds 0.58 electrons, and the two across it 0.59 each on average. These counts move charge from anions to cations, so they compare only between sites with like neighbours, and to about 0.03 electron. In our tests an imbalance of under 0.2 electron followed the gradient poorly.", "The remaining notes are on the crystal's structure and ground state.", "The crystal lies 56 meV per atom above another structure of this formula, one from the Materials Project in space group P4_2nm."]}, "run_times": {"this_property": ["r²SCAN+U single point with electric field gradients (36 atoms, 160 k-points, spin-polarised): 58 s on 16 vCPUs (Intel Xeon).", "r²SCAN+U single point (36 atoms, 160 k-points, spin-polarised): 80 s on 16 vCPUs (Intel Xeon).", "Together these used 37 vCPU-minutes."]}}